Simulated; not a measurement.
{"formula": "BaInGa2Sn", "space_group": "Imm2", "property": "plasma frequency and Fermi velocity", "method": {"name": "r²SCAN", "program": "The DFT code and BoltzTraP2 26.3.1", "known_error": "In our tests on 28 metals, its plasma frequencies missed the measured ones by 13% in the median and were mostly too high, most of all in the magnets Fe and FeSn, at 1.7 and 2.6 times the measured."}, "notes": ["BoltzTraP2 interpolated the bands from 674 irreducible k-points. The sums over the Fermi surface are at 300 K, without spin–orbit coupling. The plasma frequency is Drude's, unscreened. All electrons are taken to have one mean free path λ, which isn't calculated. Correlations that make electrons heavier are left out.", "The remaining notes are on the crystal's structure and ground state.", "r²SCAN puts grey tin, the reference for Sn, about 0.1 eV per atom too far below white tin, the metal (against the real difference in Mehl et al., arXiv:2010.07168). So a metal's formation energy can be about 0.1 eV too high for each Sn atom, as our fit to measured intermetallics also finds, with a wide scatter. That changes its energy above the hull only where elemental Sn is a competing phase."], "values": {"plasma_frequency_eV": 4.48, "rms_fermi_velocity_1e5_m_per_s": 9.5, "resistivity_times_mean_free_path_1e-16_ohm_m2": 25.4, "lowest_plasma_frequency_eV": 1.82, "highest_plasma_frequency_eV": 5.38, "resistivity_times_mean_free_path_along_best_axis_1e-16_ohm_m2": 17.9, "resistivity_times_mean_free_path_along_worst_axis_1e-16_ohm_m2": 104}, "structure": {"cell": {"a": 4.956, "b": 4.988, "c": 10.906}, "sites": [["Ba", "2a", 0, 0, 0], ["In", "2b", 0, 0.5, 0.2566], ["Ga", "2a", 0, 0, 0.3634], ["Ga", "2b", 0, 0.5, 0.7545], ["Sn", "2a", 0, 0, 0.6135]], "relaxed_in": "r²SCAN", "starting_structure": "a calculated one from the Alexandria database"}, "ground_state": {"method": "r²SCAN", "program": "dft", "energy_above_hull_meV_per_atom": 37, "magnetic_order": "none"}, "notes_on_the_results": {"notes": ["The plasma frequency is 5.38 eV along b, 5.28 along a and 1.82 along c, with a root mean square of 4.48. On their own k-mesh, these sums have 0.23 states per eV and atom at the Fermi level.", "The resistivity times λ is 17.9 × 10⁻¹⁶ Ω m² along b, 19.1 along a and 104 along c, with a harmonic mean of 25.4."]}, "run_times": {"this_property": ["r²SCAN single point with band energies, 2 runs (5 atoms, 320 k-points): 21 s (bands at 110 k-points) and 36 s (bands at 258 k-points) on 4 vCPUs (AMD EPYC).", "r²SCAN single point with band energies, 3 runs (5 atoms, 320 k-points): from 13 s (bands at 320 k-points) to 18 s (bands at 674 k-points) on 16 vCPUs (AMD EPYC), summing to 45 s.", "BoltzTraP2, band interpolation and Boltzmann transport, 3 runs (5 atoms, 4 bands): from 7 s (110 irreducible k-points) to 12 s (674 irreducible k-points) on 4 vCPUs (AMD EPYC), summing to 28 s.", "Together these used 18 vCPU-minutes."]}}